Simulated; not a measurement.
{"formula": "Ce2CdZnAs2O2", "space_group": "P-4m2", "property": "refractive index and optical absorption", "method": {"name": "r²SCAN by independent particles, moved to HSE06's gap, without excitons, local fields, phonons or spin–orbit coupling", "program": "dft", "known_error": "We have no test on magnets, and in our tests on 54 other crystals with direct gaps over 1.2 eV, it missed the refractive index measured below the gap by 3% on average."}, "notes": ["Spin–orbit coupling, which is left out, splits a partly filled f shell, and may change the gap and this spectrum markedly.", "The onsets share the error of HSE06's gap. We have no test on such magnets, and in our tests on 44 magnetic insulators of 3d metals HSE06 missed the measured gap by 0.7 eV on average.", "The remaining notes are on the crystal's structure and ground state.", "r²SCAN leaves the 4f electron of trivalent Ce at the Fermi level, which can make an insulator a metal. A partly filled 4f shell has several states in r²SCAN, and a calculation can end in one that is up to 0.1 eV per atom above the lowest.", "Beside the open 4f shell of trivalent Ce, Eu or Yb, the gap in r²SCAN usually opens at the 4f levels, and was 4 to 8 times too narrow in our tests on five oxides.", "r²SCAN can choose the wrong magnetic order, or give one to a crystal that really has none."], "caution": "Some of these results are doubtful; see the notes after them.", "structure": {"cell": {"a": 4.125, "c": 9.153}, "sites": [["Ce", "2g", 0, 0.5, 0.3722], ["Cd", "1a", 0, 0, 0], ["Zn", "1b", 0.5, 0.5, 0], ["As", "2g", 0, 0.5, 0.8157], ["O", "1c", 0.5, 0.5, 0.5], ["O", "1d", 0, 0, 0.5]], "relaxed_in": "r²SCAN", "starting_structure": "a calculated one from the Open Quantum Materials Database"}, "values": {"refractive_index_at_long_wavelengths": 2.91, "electronic_permittivity": 8.49, "refractive_index_at_589_nm": 3.44, "refractive_index_at_589_nm_by_polarisation": {"across c": 3.47, "along c": 3.44}, "birefringence_at_long_wavelengths": 0.022, "birefringence_at_589_nm": 0.036, "abbe_number": null, "onset_of_direct_absorption_at_1_per_μm_eV": 1.96, "onset_above_band_gap_eV": 0.33, "onset_of_direct_absorption_at_10_per_μm_eV": 2.08, "direct_absorption_at_589_nm_per_μm": 11, "efficiency_of_an_ideal_solar_cell_0.5_μm_thick_by_direct_absorption_percent": 21.9}, "ground_state": {"method": "r²SCAN", "program": "dft", "energy_above_hull_meV_per_atom": 18, "magnetic_order": "ferromagnetic", "kind_of_order_is_decided_in_this_method": false}, "notes_on_the_results": {"notes": ["Every transition is moved up by 1.32 eV, which makes the least direct gap 1.63 eV, as in HSE06. That is also its band gap. The calculated cell, of 32 atoms, is nearly 4 copies of a smaller one, whose bands it folds together, so the least direct gap here may be an indirect gap of that smaller cell.", "The transition across r²SCAN's least direct gap is weak: its Kane energy 2|p|²/m is 0.01 eV, as a mean over polarisations (0.02 across c and 0.00 along c). That is summed over the 5 transitions within about 0.03 eV of the lowest. The first transition at that point whose mean Kane energy is 1 eV or more lies 1.08 eV higher.", "Direct absorption that is under 1 per μm, but can still matter in a thick piece, begins at the least direct gap of 1.63 eV.", "The polarisations' onsets lie close together: their spread, from where one reaches 1 per μm to where all do, is 0.01 eV.", "Up to 9 eV, the mean ε₂, smoothed by 0.1 eV, has peaks of 3.2 at 2.2 eV and 17 at 4.9 eV.", "Light of 589 nm lies above the direct gap, so the index there is the real part of a complex one, which we haven't tested and which can change fast with the wavelength. The mean index doesn't rise from 656 nm to 486, where it is 3.29 and 3.15, so it has no Abbe number.", "Sunlight (AM1.5G) offers 24.5 mA/cm² above the band gap of 1.63 eV, of which a film 500 nm thick on a mirror, with no reflection at its front, absorbs 17.9. With only the radiative loss of a perfect absorber with that gap, a film's efficiency would be 21.9%. That is as uncertain as the absorption near the edge.", "The shift exceeds the gap that it corrects, so the strength of the absorption near the edge is uncertain. Where that absorption is strong, the index is uncertain too, even at long wavelengths. In a magnet one shift for all transitions is crude, and those within an ion's own shell, which colour many such crystals, are missing. Its magnetic order, with its orbitals, has less symmetry than the given structure, and so adds to any difference between polarisations. Domains, or warmth, would average that part out. r²SCAN misplaces the f levels of Ce, so the transitions from or to them are unreliable.", "The remaining notes are on the crystal's structure and ground state.", "The magnetic order is undecided, since the lowest states are too close to rank with confidence.", "The gap depends on the order: in r²SCAN and on the same k-points, another state, with opposed spins and no net moment, has a gap that is 0.14 eV wider."]}, "run_times": {"this_property": ["HSE06 single point with band energies (32 atoms, 3×3×3 k-mesh, bands at 7 k-points, spin-polarised): 2.4 h on 32 vCPUs (Intel Xeon).", "r²SCAN single point with independent-particle optics, 2 runs (32 atoms, 64 k-points, spin-polarised): 12 min (1 k-point for the optics, 135 empty bands) and 50 min (217 empty bands, k·p interpolation between the k-points) on 32 vCPUs (Intel Xeon).", "r²SCAN single point with independent-particle optics, with its SCF unconverged (32 atoms, 64 k-points, 1 k-point for the optics, 135 empty bands, spin-polarised): 13 min on 16 vCPUs (Intel Xeon).", "Together these used 115 vCPU-hours."]}}